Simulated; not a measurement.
{"molecule": "SiF3(NMe2)", "what": "How (dimethylamino)trifluorosilane ionises, takes up an electron and breaks into ions, in the gas", "formula": "C2H6F3NSi", "ligands": {"NMe2": "dimethylamido"}, "about": "Each species is calculated as one molecule in vacuum, in its lowest form found. Molecules are chosen to fill series, and some have never been made.", "series": ["The ions of MF3(NMe2), in the gas", "The ions of Si(NMe2)X3, in the gas", "The ions of SiF3X, in the gas", "The ions of SiFₙ(NMe2), in the gas", "The ions of SiF₄₋ₙ(NMe2)ₙ, in the gas", "Ions by the loss of F from MF3(NMe2), in the gas", "Ions by the loss of X from Si(NMe2)X3, in the gas", "Ions by the loss of F from SiF3X, in the gas", "Ions by the loss of F from SiFₙ(NMe2), in the gas", "Ions by the loss of F from SiF₄₋ₙ(NMe2)ₙ, in the gas", "Ions by the loss of NMe2 from MF3(NMe2), in the gas", "Ions by the loss of NMe2 from Si(NMe2)X3, in the gas", "Ions by the loss of X from SiF3X, in the gas", "Ions by the loss of NMe2 from SiFₙ(NMe2), in the gas", "Ions by the loss of NMe2 from SiF₄₋ₙ(NMe2)ₙ, in the gas"], "method": {"program": "PySCF 2.15.1, with density fitting. Our own code converges most of its orbitals, by direct minimisation, moves the atoms, and does some of its sums in a faster order.", "structures": "Relaxed in ωB97X-D3(BJ) and def2-TZVP (def2-SVP on C and H past 12 atoms), with core potentials beyond Kr, and with diffuse s and p functions for an anion. Differences of its forces gave the harmonic vibrations. Hirshfeld's charges and spins rest on spherical, spin-restricted Hartree–Fock atoms in their ground configurations, with fractional fillings.", "search": "A neutral's shapes, conformers and spins were searched with the learned potential OrbMol-v2, and then with DFT. Each ion was relaxed in its likely spins, first in def2-SVP, from the neutral's structure, from forms that the potential proposed and, with up to 8 atoms, from stretched and bent ones. NMe2⁺ also started with a hydrogen moved on to the radical's N, O or S. An ion is given in the lowest form that any start reached, even if its bonds changed. Other isomers weren't searched for, and may lie lower.", "energies": "Differences of single points on those structures, with all electrons and scalar relativity (X2C), in x2c-TZVPPall with diffuse s, p and d functions (on H, x2c-TZVPall with a diffuse s). Each electronic state is the lowest found in ωB97X-D3(BJ), and the other methods start from it. Open shells are unrestricted, and so is a singlet where that was found to lower it. The main method is ωB97M-V, whose VV10 term is added after convergence, and B2GP-PLYP is a double hybrid. Each species has the spin that is lowest in ωB97M-V, unless all three other functionals put another lower. PBE0, and r²SCAN more so, tend to spread a hole or an extra electron too widely, which makes such ions too stable. An anion counts only if it holds its electron, in ωB97M-V and at its own structure, since the energy of one that doesn't depends on the basis.", "CCSD(T)": "On BHandHLYP's determinant of the same state, in x2c-QZVPPall with diffuse s to f functions (on H, x2c-TZVPPall with diffuse s and p). The empty orbitals are cut to the natural ones with fillings over about 10⁻⁴, and MP2 adds the rest. The valence is correlated, with the outer core of groups 1 to 12 and the filled d shell of groups 13 and 14. It isn't extrapolated to a complete basis.", "shared_terms": "Every method's value includes the same spin–orbit shift, from two-component X2C with Boettger's screening, in a split-valence basis, with 30% exact and 70% non-collinear Slater exchange, whose spin part is scaled where a transition metal's spin would otherwise change. In tests that scaling itself lowered a state by up to 0.14 eV (2% of an ionisation energy), and which states had it isn't recorded. The shift can also miss much of a degenerate level's lowering, which matters most in small radicals of heavy metals. Adiabatic values and thresholds are for 0 K, with the same unscaled zero-point energies. Vertical ones have none. An affinity is positive where the anion lies below the neutral.", "neutrals_whose_search_was_refined_in_PBE0-D3(BJ)_in_dft": ["SiF3(NMe2)", "SiF2(NMe2)", "SiF3", "NMe2"]}, "checks_against_measurements": ["On 58 measured vertical ionisation energies of main-group molecules (all closed-shell, and mostly halides, hydrides and organics), ωB97M-V is off by a mean of 0.14 eV (1.3%), which passes the limit of 3% that was set beforehand, as do its trends. It had no case like this one, so this counts as unchecked.", "On 34 measured adiabatic ionisation energies of main-group molecules (mostly small hydrides, halides and alkyls, and none of Ga, In, Sn or Zn), ωB97M-V is off by a mean of 0.16 eV (1.6%), which passes the limit of 3% that was set beforehand, as do its trends. It had no case like this one, so this counts as unchecked.", "On 16 measured thresholds of dissociative ionisation (of halomethanes, three hydrides and three carbonyls), ωB97M-V is off by a mean of 0.25 eV (2.1%), which passes the limit of 3% that was set beforehand, as do its trends. It had no case like this one, so this counts as unchecked.", "Vertical affinities and the other thresholds have no check of their own."], "check_of_the_search": "120 of these molecules, of up to 25 atoms, were drawn at random and calculated again from other starts, with twice the search. Of 63 main-group ones, 59 kept their ionisation energies and adiabatic affinity within 0.05 eV (about 0.5% of an ionisation energy), and in 1 a value changed by over 0.2 eV or only one search found the ion. Of 57 with a transition metal, 54 kept their ionisation energies and adiabatic affinity within 0.05 eV (about 0.5% of an ionisation energy), and in none a value changed by over 0.2 eV or only one search found the ion.", "check_in_a_second_code": "Psi4 1.11 repeated ωB97M-V's single points for 56 small molecules drawn at random, from its own first guess and with no search for the electronic state. Of 99 adiabatic ionisation energies and affinities, 88 agree within 0.02 eV (about 0.2% of an ionisation energy, or 1% of an affinity), and 9 differ by over 0.1 eV. In 8 of those Psi4's total energies are the higher, as they would be if it stopped in a higher state. The median difference is 0.3 meV. ", "ionisation": {"vertical_ionisation_energy": {"eV": {"ωB97M-V": 9.54, "PBE0-D3(BJ)": 9.41, "r²SCAN-D4": 9.25, "B2GP-PLYP-D3(BJ)": 9.57, "CCSD(T)": 9.67}, "agreement": "They agree on its sign, and span 0.42 eV (4% of ωB97M-V's).", "of_which_eV": {"spin–orbit": 0.0}}, "adiabatic_ionisation_energy": {"eV": {"ωB97M-V": 8.94, "PBE0-D3(BJ)": 8.8, "r²SCAN-D4": 8.66, "B2GP-PLYP-D3(BJ)": 8.94, "CCSD(T)": 9.02}, "agreement": "They agree on its sign, and span 0.36 eV (4% of ωB97M-V's).", "of_which_eV": {"zero-point": -0.06, "spin–orbit": 0.0}}, "the_ion's_relaxation_from_the_neutral's_structure_in_ωB97M-V_eV": -0.54, "the_orbital_that_is_emptied_in_ωB97M-V": {"percent_on": {"N 2p": 68, "H 1s": 18, "C 2p": 5}, "rms_radius_Å": 1.5, "without_that_electron_it_is_a": "doublet"}}, "attachment": {"notes": ["At the neutral's structure, SiF3(NMe2)⁻ isn't bound in these calculations, so no vertical affinity is given.", "No form of SiF3(NMe2)⁻ was found that holds its electron and lies less than 1 eV above SiF3(NMe2), in ωB97X-D3(BJ) and without zero-point energy.", "With its dipole of 2.9 D in ωB97M-V, the neutral may hold an electron very weakly at its own structure, farther out than these bases reach."]}, "breaking": {"a_threshold_is": "The least energy that an electron has to bring, for two parts at rest in their lowest forms. An ion can appear later than that, since no barrier or rate of breaking is calculated, and attachment happens only at the molecule's resonances, which aren't calculated either. A negative threshold means that the step gives out energy. To break a bond into neutrals or an ion pair, an electron usually has to excite the molecule first, which can take several eV more than the energy given. Only the breaks that are listed were calculated, and another, such as one within a ligand or the loss of H2 or HX, may need less.", "breaks": [{"parts": [{"species": "SiF2(NMe2)", "name": "(dimethylamido)difluorosilicon", "spins": {"SiF2(NMe2)": "doublet", "SiF2(NMe2)⁺": "singlet", "SiF2(NMe2)⁻": "singlet"}, "in_ωB97M-V_eV": {"adiabatic ionisation energy": 7.01, "adiabatic electron affinity": 1.88}}, {"species": "F", "name": "fluorine atom", "spins": {"F": "doublet", "F⁺": "triplet", "F⁻": "singlet"}, "in_ωB97M-V_eV": {"adiabatic ionisation energy": 17.43, "adiabatic electron affinity": 3.34}}], "thresholds": [{"bond dissociation energy at 0 K": "SiF3(NMe2) → SiF2(NMe2) + F", "eV": {"ωB97M-V": 6.99, "PBE0-D3(BJ)": 6.7, "r²SCAN-D4": 6.78, "B2GP-PLYP-D3(BJ)": 6.91, "CCSD(T)": 7.04}, "agreement": "They agree on its sign, and span 0.34 eV (5% of ωB97M-V's).", "of_which_eV": {"zero-point": -0.11, "spin–orbit": 0.0}}, {"dissociative ionisation": "e⁻ + SiF3(NMe2) → SiF2(NMe2)⁺ + F + 2 e⁻", "eV": {"ωB97M-V": 14.0, "PBE0-D3(BJ)": 13.9, "r²SCAN-D4": 14.01, "B2GP-PLYP-D3(BJ)": 13.96, "CCSD(T)": 14.09}, "agreement": "They agree on its sign, and span 0.19 eV (1% of ωB97M-V's).", "of_which_eV": {"zero-point": -0.06, "spin–orbit": 0.0}, "dissociation_energy_of_SiF3(NMe2)⁺_into_these_in_ωB97M-V_eV": 5.06}, {"dissociative ionisation": "e⁻ + SiF3(NMe2) → SiF2(NMe2) + F⁺ + 2 e⁻", "eV": {"ωB97M-V": 24.42, "PBE0-D3(BJ)": 24.13, "r²SCAN-D4": 24.31, "B2GP-PLYP-D3(BJ)": 24.28, "CCSD(T)": 24.37}, "agreement": "They agree on its sign, and span 0.29 eV (1% of ωB97M-V's).", "of_which_eV": {"zero-point": -0.11, "spin–orbit": 0.0}, "dissociation_energy_of_SiF3(NMe2)⁺_into_these_in_ωB97M-V_eV": 15.48}, {"dissociative attachment": "e⁻ + SiF3(NMe2) → SiF2(NMe2)⁻ + F", "eV": {"ωB97M-V": 5.11, "PBE0-D3(BJ)": 5.06, "r²SCAN-D4": 5.24, "B2GP-PLYP-D3(BJ)": 5.25, "CCSD(T)": 5.27}, "agreement": "They agree on its sign, and span 0.21 eV (4% of ωB97M-V's).", "of_which_eV": {"zero-point": -0.18, "spin–orbit": 0.0}}, {"dissociative attachment": "e⁻ + SiF3(NMe2) → SiF2(NMe2) + F⁻", "eV": {"ωB97M-V": 3.66, "PBE0-D3(BJ)": 3.48, "r²SCAN-D4": 3.5, "B2GP-PLYP-D3(BJ)": 3.55, "CCSD(T)": 3.7}, "agreement": "They agree on its sign, and span 0.22 eV (6% of ωB97M-V's).", "of_which_eV": {"zero-point": -0.11, "spin–orbit": 0.0}}, {"ion pair": "e⁻ + SiF3(NMe2) → SiF2(NMe2)⁺ + F⁻ + e⁻", "eV": {"ωB97M-V": 10.67, "PBE0-D3(BJ)": 10.68, "r²SCAN-D4": 10.73, "B2GP-PLYP-D3(BJ)": 10.61, "CCSD(T)": 10.75}, "agreement": "They agree on its sign, and span 0.14 eV (1% of ωB97M-V's).", "of_which_eV": {"zero-point": -0.06, "spin–orbit": 0.0}}]}, {"parts": [{"species": "SiF3", "name": "silicon trifluoride", "spins": {"SiF3": "doublet", "SiF3⁺": "singlet", "SiF3⁻": "singlet"}, "in_ωB97M-V_eV": {"adiabatic ionisation energy": 9.0, "adiabatic electron affinity": 2.54}}, {"species": "NMe2", "name": "dimethylaminyl radical", "spins": {"NMe2": "doublet", "NMe2⁺": "singlet", "NMe2⁻": "singlet"}, "in_ωB97M-V_eV": {"adiabatic ionisation energy, to NMe2⁺ (rearranged)": 5.76, "adiabatic electron affinity": 0.47}, "notes": ["NMe2⁺ has 1 stretched or broken C–H bond (1.97 Å) and 1 new N–H contact at a bonding distance (1.02 Å).", "In the search's def2-SVP, the lowest form with the neutral's bonds is a triplet 3.2 eV higher, which may not be a minimum."]}], "thresholds": [{"bond dissociation energy at 0 K": "SiF3(NMe2) → SiF3 + NMe2", "eV": {"ωB97M-V": 4.58, "PBE0-D3(BJ)": 4.31, "r²SCAN-D4": 4.17, "B2GP-PLYP-D3(BJ)": 4.5, "CCSD(T)": 4.6}, "agreement": "They agree on its sign, and span 0.43 eV (9% of ωB97M-V's).", "of_which_eV": {"zero-point": -0.19, "spin–orbit": 0.0}}, {"dissociative ionisation": "e⁻ + SiF3(NMe2) → SiF3⁺ + NMe2 + 2 e⁻", "eV": {"ωB97M-V": 13.58, "PBE0-D3(BJ)": 13.55, "r²SCAN-D4": 13.42, "B2GP-PLYP-D3(BJ)": 13.61, "CCSD(T)": 13.67}, "agreement": "They agree on its sign, and span 0.25 eV (2% of ωB97M-V's).", "of_which_eV": {"zero-point": -0.16, "spin–orbit": 0.0}, "dissociation_energy_of_SiF3(NMe2)⁺_into_these_in_ωB97M-V_eV": 4.64}, {"dissociative ionisation": "e⁻ + SiF3(NMe2) → SiF3 + NMe2⁺ (rearranged) + 2 e⁻", "eV": {"ωB97M-V": 10.33, "PBE0-D3(BJ)": 10.2, "r²SCAN-D4": 10.16, "B2GP-PLYP-D3(BJ)": 10.23, "CCSD(T)": 10.33}, "agreement": "They agree on its sign, and span 0.17 eV (2% of ωB97M-V's).", "of_which_eV": {"zero-point": -0.04, "spin–orbit": 0.0}, "dissociation_energy_of_SiF3(NMe2)⁺_into_these_in_ωB97M-V_eV": 1.39}, {"dissociative attachment": "e⁻ + SiF3(NMe2) → SiF3⁻ + NMe2", "eV": {"ωB97M-V": 2.03, "PBE0-D3(BJ)": 2.02, "r²SCAN-D4": 2.01, "B2GP-PLYP-D3(BJ)": 2.19, "CCSD(T)": 2.21}, "agreement": "They agree on its sign, and span 0.20 eV (10% of ωB97M-V's).", "of_which_eV": {"zero-point": -0.23, "spin–orbit": 0.0}}, {"dissociative attachment": "e⁻ + SiF3(NMe2) → SiF3 + NMe2⁻", "eV": {"ωB97M-V": 4.11, "PBE0-D3(BJ)": 3.91, "r²SCAN-D4": 3.77, "B2GP-PLYP-D3(BJ)": 4.04, "CCSD(T)": 4.09}, "agreement": "They agree on its sign, and span 0.34 eV (8% of ωB97M-V's).", "of_which_eV": {"zero-point": -0.27, "spin–orbit": 0.0}}, {"ion pair": "e⁻ + SiF3(NMe2) → SiF3⁻ + NMe2⁺ (rearranged) + e⁻", "eV": {"ωB97M-V": 7.79, "PBE0-D3(BJ)": 7.91, "r²SCAN-D4": 8.0, "B2GP-PLYP-D3(BJ)": 7.92, "CCSD(T)": 7.95}, "agreement": "They agree on its sign, and span 0.21 eV (3% of ωB97M-V's).", "of_which_eV": {"zero-point": -0.08, "spin–orbit": 0.0}}]}], "notes": ["In ωB97M-V the lowest dissociative ionisation here is e⁻ + SiF3(NMe2) → SiF3 + NMe2⁺ (rearranged) + 2 e⁻, at 10.33 eV. It's the lowest in the other methods too.", "Of the thresholds given, the lowest whose ion keeps its own bonds is e⁻ + SiF3(NMe2) → SiF3⁺ + NMe2 + 2 e⁻, at 13.58 eV.", "In ωB97M-V the lowest dissociative attachment here is e⁻ + SiF3(NMe2) → SiF3⁻ + NMe2, at 2.03 eV. It's the lowest in the other methods too."]}, "structures": [{"species": "SiF3(NMe2)", "spin": "singlet", "in_ωB97X-D3(BJ)": {"parts": [{"part": "Si", "count": 1, "Hirshfeld_charge_e": 0.6}, {"part": "F", "count": 3, "distances_Å": {"Si–F": 1.582}, "Hirshfeld_charge_e": -0.19}, {"part": "NMe2", "count": 1, "distances_Å": {"Si–N": 1.673}, "Hirshfeld_charge_e": -0.02}], "angles_degrees": {"F–Si–F": [105, 106, 110], "F–Si–N": [110, 116]}, "zero_point_energy_eV": 2.538, "atoms_Å": "Si 0.000 0.000 0.000; F -1.131 0.746 -0.817; F -0.625 -0.651 1.300; F 0.443 -1.224 -0.908; C 2.140 0.800 1.505; N 1.217 1.070 0.413; C 1.603 2.179 -0.446; H 3.147 0.540 1.131; H 2.233 1.686 2.158; H 1.775 -0.034 2.121; H 0.852 2.339 -1.232; H 1.681 3.111 0.142; H 2.579 1.996 -0.931"}}, {"species": "SiF3(NMe2)⁺", "spin": "doublet", "⟨S²⟩_in_ωB97M-V": 0.75, "starts_relaxed": {"by the learned potential": 20, "by DFT": 2}, "in_ωB97X-D3(BJ)": {"parts": [{"part": "Si", "count": 1, "Hirshfeld_charge_e": 0.73, "Hirshfeld_spin": 0.04}, {"part": "F", "count": 3, "distances_Å": {"Si–F": 1.554}, "Hirshfeld_charge_e": -0.13, "Hirshfeld_spin": 0.0}, {"part": "NMe2", "count": 1, "distances_Å": {"Si–N": 1.808}, "Hirshfeld_charge_e": 0.67, "Hirshfeld_spin": 0.94}], "angles_degrees": {"F–Si–F": [113, 114], "F–Si–N": [105]}, "zero_point_energy_eV": 2.477, "atoms_Å": "Si 0.000 0.000 0.000; F -0.976 0.931 -0.772; F -0.517 -0.437 1.399; F 0.513 -1.192 -0.855; C 2.382 0.673 1.373; N 1.458 1.020 0.322; C 1.728 2.177 -0.498; H 3.352 0.406 0.908; H 2.561 1.563 2.003; H 2.007 -0.162 1.977; H 1.585 1.920 -1.562; H 0.970 2.950 -0.260; H 2.736 2.567 -0.313"}}], "run_times": ["ωB97X-D3(BJ) relaxations of a neutral species, with its vibrations, and its single points in four functionals and with spin–orbit coupling, and its ions at that structure, its Hartree–Fock orbitals and its dipole in small fields, in PySCF (13 atoms): 311 s on 8 vCPUs (Intel Xeon).", "CCSD(T) in a quadruple-zeta basis, in PySCF, 9 runs (12 to 13 atoms): 288 to 2,224 s each on 16 vCPUs (AMD EPYC).", "search over the ions' shapes, conformers and spins, with the learned potential OrbMol-v2, 4 runs (4 to 13 atoms): 16 to 78 s each on 4 vCPUs (AMD EPYC).", "ωB97X-D3(BJ) relaxations of a cation, with its vibrations, and its single points in four functionals and with spin–orbit coupling, in PySCF (13 atoms): 445 s on 8 vCPUs (AMD EPYC).", "ωB97X-D3(BJ) relaxations of an anion, in PySCF (13 atoms): 326 s on 8 vCPUs (AMD EPYC).", "ωB97X-D3(BJ) relaxations of a neutral species, with its vibrations, and its single points in four functionals and with spin–orbit coupling, and its ions at that structure, its Hartree–Fock orbitals and its dipole in small fields, in PySCF, 4 runs (1 to 12 atoms): 14 to 1,734 s each on 4 vCPUs (AMD EPYC, Intel Xeon).", "ωB97X-D3(BJ) relaxations of a cation, with its vibrations, and its single points in four functionals and with spin–orbit coupling, in PySCF, 4 runs (1 to 12 atoms): 10 to 904 s each on 4 vCPUs (AMD EPYC, Intel Xeon).", "ωB97X-D3(BJ) relaxations of an anion, with its vibrations, and its single points in four functionals and with spin–orbit coupling, in PySCF, 4 runs (1 to 12 atoms): 13 to 1,205 s each on 4 vCPUs (AMD EPYC, Intel Xeon).", "CCSD(T) in a quadruple-zeta basis, in PySCF, 6 runs (1 to 9 atoms): 7 to 250 s each on 4 vCPUs (AMD EPYC, Intel Xeon).", "CCSD(T) in a quadruple-zeta basis, in PySCF, 3 runs (4 atoms): 38 to 158 s each on 8 vCPUs (AMD EPYC)."]}